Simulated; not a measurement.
{"property": "adsorption energy", "adsorbate": "H", "adsorbate_name": "hydrogen atom", "adsorbate_formula": "H", "surface": "bare tetragonal W₂N(001), of the β-Mo₂N type", "series": ["Adsorption of single atoms on bare tetragonal W₂N(001), of the β-Mo₂N type, changing the element", "Adsorption of H on the bare (100) faces of cubic nitrides and carbides, changing the compound"], "definition": "The energy of the slab with one adsorbate, less those of the relaxed clean slab and the free adsorbate, so that a negative one means binding. It has no zero-point, thermal or spin–orbit term.", "method": "Plane-wave PAW DFT, with a dipole correction and Gaussian smearing of 0.2 eV, extrapolated to none. r²SCAN+rVV10 relaxed the slabs at a cutoff of 570 eV with a shifted 2×2 mesh, and their energies are single points with a Γ-centred 3×3 mesh. rev-vdW-DF2, vdW-DF2 and RPBE each relaxed the lowest structure and its references again, with no search of its own (so a looser form may be lower in it) and with the slab scaled to its own lattice, at 510 eV (570 for vdW-DF2). The free adsorbate is in a box, at Γ with 0.01 eV of smearing. The DFT code's cutoffs are the middle of a smooth edge, and its single points have its search for lower electronic states. The slab's runs have no spin, and that with the adsorbate was tested for a magnetic state.", "slab": "The slab was cut from the bulk crystal, with 4 atomic layers. The lowest 2 are held at the bulk's places. The best arrangements from annealing with the learned potential PET-MAD-S were at most 0.01 eV lower in DFT. Its cell has 64 W and 32 N, and one adsorbate on one side, which is 0.68 per nm².", "search": "The learned potential PET-MAD with D3 and another learned potential proposed poses from 128 starts and 8 further moves. DFT took a few steps in 10 trials, and went on to relax 3. The search didn't look for reactions with the surface or for sites beneath it, which may lie lower. Starts were put in contact, so a barrier may lie between the gas and a structure here.", "known_errors": "Against 5 measured energies of small molecules on RuO₂, IrO₂ and TiN, r²SCAN+rVV10 failed our check. It missed them by 0.47 eV on average (41% of their mean), mostly binding too strongly. The other methods' errors in the energies were 31% in rev-vdW-DF2, 17% in vdW-DF2 and 36% in RPBE. Against the RPA on its own structures, on Cu, Ru, Mo and TiN, r²SCAN+rVV10 bound molecules more strongly by 0.42 eV on average (44%, in 38 cases), and atoms and radicals by 0.45 eV (12%, in 17). rev-vdW-DF2 did so by 21% and 13%. In 70 random cases, two searches that were at least as thorough as this one differed by over 0.05 eV in five (by up to 1.2 eV, or about 50%), and in a sixth only one of them found a minimum with the molecule whole. So a lower structure is missed in a few per cent or more. In 25 cases, 1.3 to 2 times the area moved the energy by 0.02 eV on average (1%), and 0.19 at most. On ten metallic faces two more held layers moved CO's and O's energies by 0.06 eV on average (2%), and by 0.13 at most.", "notes": ["This ordered crystal is a model of the cubic phase, whose N atoms are disordered.", "The energies here count from a higher, metastable form."], "adsorption_energy_eV": {"r²SCAN+rVV10": -3.07, "rev-vdW-DF2": -3.02, "vdW-DF2": -3.06, "RPBE": -2.83}, "agreement": "The 4 functionals agree on the sign. They span 0.24 eV, or 8% of r²SCAN+rVV10's value.", "the_same_from_half_of_H2_eV": {"r²SCAN+rVV10": -0.74, "rev-vdW-DF2": -0.59, "vdW-DF2": -0.62, "RPBE": -0.54}, "in_r²SCAN+rVV10": {"geometry": {"about": "A bond here is a distance within 0.4 Å of the sum of two covalent radii, or 0.3 Å with H.", "binding": "It is bonded to 1 W of the surface.", "bonds_to_the_surface": {"adsorbate H to surface W (which had 3 N among its neighbours)": {"ang": [1.74], "bond_index_ICOBI": [0.75]}}, "height_of_its_lowest_H_over_the_outermost_N_and_W_ang": 1.71, "largest_move_in_the_slab_but_for_H_ang": {"W": 0.11}, "shortest_distance_to_its_periodic_images_ang": 12.1}, "parts_of_the_energy_eV": {"straining_the_slab": 0.24, "joining_the_two_in_those_shapes": -3.31}, "rVV10's_term_within_the_whole_eV": -0.02, "bader_charges_e": {"net_on_the_adsorbate's_atoms": -0.43, "at_its_closest_bonds_before_and_after": {"surface W (which had 3 N among its neighbours)": [1.0, 1.16]}}, "work_function_clean_and_covered_eV": [3.88, 4.02], "d_band_centre_of_the_clean_site_from_the_fermi_level_eV": {"W": -0.34}, "moments_muB": {"free_adsorbate": 1.0, "clean_slab": 0.0, "slab_with_the_adsorbate": 0.0, "of_which_on_the_adsorbate_by_hirshfeld": 0.0}, "vibrations": {"about": "Harmonic and unscaled. The slab is fixed. Modes against the surface are rough, and those under 100 cm⁻¹ aren't listed.", "adsorbed_per_cm": [1862, 680, 492], "change_of_zero_point_energy_on_adsorption_eV": 0.19}, "other_relaxed_structures": [{"binding": "It is bonded to 2 W of the surface.", "closest_bonds": ["adsorbate H to surface W (which had 3 N among its neighbours), 1.91 Å", "adsorbate H to surface W (which had 2 N among its neighbours), 2.03 Å"], "energy_from_the_same_zero_eV": -2.75}], "structure": {"about": "In Å, from the slab's nearest atom, with z along the outward normal.", "cell_ang": [[12.103, 0.0, 0.0], [0.0, 12.103, 0.0], [0.0, 0.0, 23.0]], "adsorbate": ["H 0.00 0.00 1.74"], "nearest_atoms_of_the_slab": ["W 0.00 0.00 0.00", "N 1.53 1.52 0.12", "N -1.53 -1.53 0.12", "W -0.03 -3.04 -0.21", "W 0.02 3.03 -0.21", "W 3.03 0.02 -0.21", "W -3.04 -0.02 -0.21", "N 0.00 0.00 -2.18", "W 1.49 -1.50 -1.82", "W -1.50 1.49 -1.82"]}}, "as_the_other_functionals_relaxed_it": {"rev-vdW-DF2": {"lattice_longer_by_percent": 0.4, "bond_from_its_H_to_W_ang": 1.75}, "vdW-DF2": {"lattice_longer_by_percent": 2.9, "bond_from_its_H_to_W_ang": 1.75, "note": "Relaxed again without the adsorbate, its slab ended 0.08 eV below its first form in this functional, and its energies count from that lower one."}, "RPBE": {"lattice_longer_by_percent": 1.2, "bond_from_its_H_to_W_ang": 1.75}}, "orbital_levels_from_the_vacuum_eV": {"about": "An empty level within 1.2 eV of the vacuum is left out.", "r²SCAN+rVV10": {"free_adsorbate": {"highest_filled": -7.98}}}, "runs_below": "They are those on the slab with its adsorbate, and any that ran out of memory. The references' had like inputs, and are left out with their warnings. The first steps were stopped after six on purpose, which the DFT code can call a failure.", "run_times": ["relaxations with a learned potential, and not DFT (97 atoms): 6 s on one shared H100.", "search for poses with the learned potential PET-MAD-S 1.6.0 and D3 (97 atoms): 337 s on 16 vCPUs (Intel Xeon).", "r²SCAN+rVV10 first steps from several poses in the DFT code, 3 runs (97 atoms): 266 to 658 s each on 8 vCPUs (AMD EPYC).", "r²SCAN+rVV10 forces at displaced structures, for vibrations, in the DFT code (97 atoms): 537 s on 8 vCPUs (AMD EPYC).", "r²SCAN+rVV10 single point (97 atoms): 2,301 s on 32 vCPUs (Intel Xeon).", "r²SCAN+rVV10 single point, 2 runs (97 atoms): 174 to 251 s each on 16 vCPUs (AMD EPYC).", "rev-vdW-DF2 relaxation (97 atoms): 258 s on 8 vCPUs (Intel Xeon).", "rev-vdW-DF2 single point (97 atoms): 66 s on 16 vCPUs (AMD EPYC).", "vdW-DF2 relaxation (97 atoms): 447 s on 8 vCPUs (AMD EPYC).", "vdW-DF2 single point (97 atoms): 74 s on 16 vCPUs (AMD EPYC).", "RPBE relaxation (97 atoms): 96 s on 8 vCPUs (AMD EPYC).", "RPBE single point (97 atoms): 62 s on 16 vCPUs (AMD EPYC)."]}